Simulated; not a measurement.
{"formula": "La2O2Se", "space_group": "P-3m1", "property": "point defect", "of": {"defect": "Zr on La's site"}, "method": {"name": "HSE06 supercell at one k-point, with the atoms held where r²SCAN left them after a search in PBEsol, and corrected for its size", "program": "VASP 6.6.1, with our DFT code for the band gap and the permittivities, and pydefect 0.10.1 for the correction", "known_error": "Twenty donors' levels were 0.13 eV from measured ones on average, but the eight deeper than 0.1 eV were 0.3 off and the worst 1.2."}, "notes": ["Charges from +2 to −1 were calculated, in a supercell of 50 atoms whose images lie 10.1 Å apart. There, at one mean-value k-point, away from Γ, VASP relaxed 13 defect structures with PBEsol, and then, with r²SCAN, the best at each charge that the defect held. A relaxation stops, often at its first step in the second functional, once it is predicted to gain under 4 meV more in the first or 8 meV in the second, and that gain is counted. One that runs out of steps may have up to 50 meV left. The size correction (after Kumagai and Oba) uses a static permittivity of 15.7 to 16.2 by axis.", "Where Zr has a partly filled d or f shell, its levels are less sure, since its structures and spins come from semilocal functionals, and a hybrid too can misplace such a shell. Much of the conduction-band bottom lies on La, whose 4f levels r²SCAN misplaces, so the defect's levels are less sure than usual.", "Only the nearest neighbours are listed, so longer bonds may be left out.", "The remaining notes are on the crystal's structure and ground state.", "The gap in r²SCAN is typically 20 to 30% too narrow, by our tests."], "caution": "Some of these results are doubtful; see the notes after them.", "structure": {"cell": {"a": 4.093, "c": 7.172}, "sites": [["La", "2d", "1/3", "2/3", 0.2885], ["O", "2d", "1/3", "2/3", 0.6236], ["Se", "1a", 0, 0, 0]], "relaxed_in": "r²SCAN", "starting_structure": "a measured one from the Crystallography Open Database"}, "values": {"host_band_gap_eV": 3.38, "stable_charges": null, "transition_levels": [{"charges": "+1/-1", "above_valence_band_eV": null, "below_conduction_band_eV": null}]}, "ground_state": {"method": "r²SCAN", "program": "our DFT code", "energy_above_hull_meV_per_atom": 0, "magnetic_order": "none"}, "notes_on_the_results": {"notes": ["VASP then ran HSE06 on three of the defect's structures and on the perfect cell, with the atoms held. Those are the states that were stable in r²SCAN or might become so, with any other spin that lay lowest in PBEsol but that neither of the two could hold, and the hybrid hasn't tested any other charge. The valence-band top is the perfect cell's highest level, moved by r²SCAN's step from its k-point to the true top, and the gap of 3.4 eV is HSE06's by our DFT code.", "As the Fermi level rises through the gap, the defect's charge seems to go from +1 to −1. (+1/−1) isn't settled: at a charge of 0, the search for a trapped electron found only one that has at most a quarter of its orbital on any one atom, and whose depth this method can't give. Whatever that state's energy, the charges +1 and −1 cross 3.10 eV above the valence-band top and 0.29 eV below the conduction-band bottom, so the donor level is at least that deep. The charge of −1 may not be stable at all, since the state at a charge of 0 may lie lower.", "Counting from the valence-band top, the study from r²SCAN's energies, in the same gap, has (+1/−1) unsettled at 3.04 eV. Not all of that study's levels are settled.", "At a charge of +1, it has 4 O at 2.08 to 2.10 Å and 3 Se at 3.21 to 3.25 Å, where La had 4 O at 2.40 to 2.45 Å and 3 Se at 3.14 Å, and lies 0.3 Å off the site. At a charge of −1, it has 3 O at 2.05 to 2.11 Å and 1 Se at 2.89 Å, where La had 4 O at 2.40 to 2.45 Å and 3 Se at 3.14 Å (of which 1 O is now 3.40 Å away and 2 Se are now 3.38 Å away), and lies 0.6 Å off the site.", "HSE06 often makes so wide a gap too narrow, by a few tenths of an eV or, in the widest, by over 2 eV, so levels may lie further from one edge or both than is given, and one just inside the true gap may be missed."]}, "run_times": {"this_property": ["Our DFT code, r²SCAN single point (5 atoms, 144 k-points): 4 s on 4 vCPUs (Intel Xeon 6975P-C).", "Our DFT code, HSE06 single point (5 atoms, 144 k-points): 18 s on 16 vCPUs (AMD EPYC).", "Our DFT code, r²SCAN single point with band energies (5 atoms, 196 k-points, bands at 4 k-points): 6 s on 4 vCPUs (Intel Xeon Platinum 8375C).", "Our DFT code, r²SCAN DFPT Γ-point phonons, permittivity and Born charges with their ground state (5 atoms, 196 k-points, further k-points of its own for the field's response): 12 s on 16 vCPUs (AMD EPYC).", "pydefect, finite-size charge corrections, 23 runs: 2 to 4 s each on 4 vCPUs, summing to 53 s.", "Its runs, timed or not, include those on the perfect crystal, and the semilocal search for the defect's structures."]}}